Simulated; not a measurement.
{"material": "A free film of α (corundum, R-3c) Al2O3 with (11-20) faces, 6 layers of cations thick, at its crystal's own lattice, with 1 × (3 O replaced by 2 N) on each face of the cell", "series": ["A free film of α (corundum, R-3c) Al2O3 with (11-20) faces, 6 layers of cations thick, at its crystal's own lattice, with both faces ended alike. What changes is the ending."], "method": "Plane-wave PAW DFT in VASP 6.6.1, with static nuclei and a 600 eV cutoff, on a neutral periodic film of Al24O30N4 with 14 Å of vacuum and a dipole correction. It was cut from the crystal's r²SCAN+rVV10 structure (indexed on a cell of 4.750, 4.750 and 12.963 Å at 90.0°, 90.0° and 120.0°), with a face of 5.118 × 6.982 Å at 84.2°. Energies are on a 2×2 k-mesh that is shifted off Γ. Levels are on a 4×2 one with Γ, which can miss a band's edge, and so are HSE06's energies, as differences from r²SCAN+rVV10's. One-shot HSE06 is HSE06's energy and levels on r²SCAN+rVV10's orbitals, without self-consistency. There is no vibrational energy, substrate or electrode. The learned potential PET-MAD, with an electrostatic term of ours, relaxed 730 arrangements of a face on 1 cut of the crystal, with the inside held, and then 31 whole films. With its steps, r²SCAN+rVV10 relaxed 3 structures, and this is the lowest that keeps the phase. The others ended +0.18 and +0.40 eV from it. No larger cell was searched, and no other phase unless the film fell into it. Every atom was free, with no symmetry. The other functionals' values are single points on that structure and on its crystal's. By our own marks, a film keeps its phase if at most a twentieth of its middle layers' bonds break, as few are new, and as vectors they lie within 0.35 Å of the crystal's on average. A bond that moves by over 1.2 Å counts as broken.", "known_errors": ["We have no measured energy for this sort of ending.", "The crystals' ionisation energies in HSE06, one-shot or self-consistent, against 9 from photoemission on oxides and GaN: 7% off on average (our mark is 10%), and 3 are too large in size; the changes between them are 71% off (mark 50%), and 24 of 27 go the right way. This missed our marks.", "A search with twice the effort, from another seed, found a lower form, by over 0.02 J/m², in 3 of 34 films with an ending or moved ions that keep their phase. The largest gain was 0.09 J/m², or 8% of their mean surface energy.", "The records give the forms so found, but a film with no such start may have missed as much.", "In PBEsol, Quantum ESPRESSO's energies for each area differ from VASP's by 1.1% on average, in 82 of our bare films.", "On average over the 27 of our bare Al2O3 films that had both, one-shot HSE06 differs from self-consistent HSE06 by 0.2% in the energy for each area, +0.06 eV (+0.8%) in the ionisation energy and -0.01 eV (-0.2%) in the gap."], "thickness_at_the_crystal's_density_nm": 1.42, "r²SCAN+rVV10_phase": "Of the 72 bonds that its middle has as cut, it has broken 0, and it has made 0 new. As vectors they lie 0.04 Å from the crystal's. The coordination there is 5.8. So it keeps its phase.", "energies": {"about": "The film's energy over that of its crystal and the gases, for the area of its two faces, so it's their mean. The cell takes up 4 NH3 and gives off 6 H2O, as free molecules at 0 K.", "surface_energy_J_per_m2": {"r²SCAN+rVV10": 4.889, "r²SCAN": 4.611, "PBEsol": 4.23, "LDA": 4.69, "one-shot HSE06": 4.241, "spread_as_percent_of_the_main_value": 13}, "the_compound's_usual_phase": "α (corundum, R-3c)", "the_film's_energy_over_that_phase's_crystal_and_the_gases_meV_per_cation": {"r²SCAN+rVV10": 903.9, "r²SCAN": 852.5, "PBEsol": 782.2, "LDA": 867.2, "one-shot HSE06": 784.1}, "coverage": "2.81 × (3 O replaced by 2 N) per nm²", "energy_of_the_change_from_the_bare_film_eV": {"for": "each (3 O replaced by 2 N)", "r²SCAN+rVV10": 5.227, "r²SCAN": 5.149, "PBEsol": 4.603, "LDA": 5.072, "one-shot HSE06": 4.691, "methods_agree_on_the_sign": "yes"}}, "r²SCAN+rVV10_stress": {"about": "The film's stress beyond its crystal's, as the mean of its two faces. It's positive where a face would shrink, and x is along the cell's first axis.", "surface_stress_N_per_m": {"xx": 0.27, "yy": 6.09, "xy": 1.33}}, "levels_eV": {"the_top's_vacuum_over_the_bottom's": {"r²SCAN+rVV10": 0.0, "r²SCAN": 0.0, "PBEsol": 0.0, "LDA": 0.0}, "about_the_edges": "Against the vacuum beside each face. The film's own edges are its last filled and first empty levels, wherever in the film they lie. The crystal's edges are those of the bulk, placed by the mean potential at the middle layers' cations, so they leave out surface states and confinement.", "the_film's_own_edges": {"r²SCAN+rVV10": {"top": {"ionisation_energy": 6.29, "electron_affinity": 2.32}, "bottom": {"ionisation_energy": 6.29, "electron_affinity": 2.31}, "gap": 3.97}, "one-shot HSE06": {"top": {"ionisation_energy": 6.97, "electron_affinity": 2.18}, "bottom": {"ionisation_energy": 6.97, "electron_affinity": 2.18}, "gap": 4.79}}, "the_crystal's_edges": {"r²SCAN+rVV10": {"top": {"ionisation_energy": 7.64, "electron_affinity": 0.45}, "bottom": {"ionisation_energy": 7.64, "electron_affinity": 0.45}, "gap": 7.19}, "one-shot HSE06": {"top": {"ionisation_energy": 8.45, "electron_affinity": 0.32}, "bottom": {"ionisation_energy": 8.45, "electron_affinity": 0.31}, "gap": 8.14}}, "change_in_the_crystal's_ionisation_energy_from_the_bare_film_as_the_faces'_mean": {"r²SCAN+rVV10": -1.19, "one-shot HSE06": -1.19, "methods_agree_on_the_sign": "yes"}}, "r²SCAN+rVV10_structure": {"about": "Coordinations are Hoppe's effective ones, with their weighted bond lengths. An anion's charge is Bader's, with its hydrogens'. A face's anions are those down to 1.2 Å under its outer layer of cations.", "space_group_within_0.05_A": "P-1", "its_cut_leaves_two_like_faces": true, "the_crystal": {"coordination": 5.8, "bond_A": 1.899, "bader_charge_e": 2.52, "anions": ["6 O on 4 cations at 1.91 Å, -1.68 e"]}, "layers_of_cations_from_the_top": {"coordination": [4.4, 5.5, 5.8, 5.8, 5.5, 4.4], "bond_A": [1.887, 1.901, 1.899, 1.899, 1.901, 1.887], "bader_charge_e": [2.45, 2.51, 2.52, 2.52, 2.51, 2.45]}, "spacings_between_them_A": [2.351, 2.386, 2.375, 2.386, 2.35], "their_changes_from_the_crystal's_percent": [-1.0, 0.5, 0.0, 0.5, -1.0], "each_face's_anions_and_any_foreign_ones_inside": {"top": ["1 N on 3 cations at 1.88 Å, -2.34 e", "1 N on 4 cations at 1.95 Å, -2.36 e", "2 O on 3 cations at 1.87 Å, -1.67 e", "1 O on 4 cations at 1.94 Å, -1.69 e"], "bottom": ["1 N on 3 cations at 1.88 Å, -2.34 e", "1 N on 4 cations at 1.95 Å, -2.36 e", "2 O on 3 cations at 1.87 Å, -1.67 e", "1 O on 4 cations at 1.94 Å, -1.69 e"]}, "cell_A": [[5.118, 0.0, 0.0], [0.71, 6.946, 0.0], [0.0, 0.0, 27.3]], "fractional_positions": {"O": "0.3600 0.3953 0.7432; 0.6578 0.0840 0.7408; 0.0049 0.2492 0.6850; 0.5015 0.2443 0.6624; 0.1723 0.5952 0.6561; 0.8338 0.9070 0.6513; 0.8448 0.4043 0.6049; 0.1563 0.0953 0.6044; 0.4968 0.7499 0.5982; 0.9997 0.7456 0.5765; 0.3465 0.4014 0.5699; 0.6547 0.0977 0.5688; 0.3465 0.9022 0.5173; 0.6510 0.5972 0.5170; 0.9998 0.2493 0.5104; 0.4981 0.2496 0.4896; 0.8469 0.9017 0.4830; 0.1514 0.5968 0.4827; 0.8431 0.4013 0.4312; 0.1513 0.0975 0.4301; 0.4981 0.7533 0.4235; 0.0010 0.7490 0.4018; 0.3415 0.4037 0.3956; 0.6530 0.0947 0.3951; 0.6640 0.5919 0.3487; 0.3254 0.9038 0.3439; 0.9962 0.2547 0.3376; 0.4928 0.2498 0.3150; 0.8398 0.4150 0.2592; 0.1376 0.1037 0.2568", "Al": "0.3113 0.1397 0.7194; 0.8363 0.8717 0.7168; 0.6980 0.3408 0.7162; 0.3395 0.6332 0.7156; 0.7865 0.6468 0.6348; 0.2042 0.3505 0.6308; 0.1889 0.8462 0.6295; 0.7965 0.1509 0.6285; 0.7040 0.8492 0.5440; 0.2980 0.1475 0.5434; 0.2943 0.6464 0.5433; 0.7029 0.3532 0.5432; 0.7951 0.1457 0.4568; 0.2036 0.8526 0.4567; 0.1998 0.3515 0.4566; 0.7939 0.6498 0.4560; 0.7012 0.3481 0.3715; 0.3088 0.6527 0.3705; 0.2936 0.1485 0.3692; 0.7112 0.8521 0.3653; 0.1580 0.8658 0.2844; 0.7996 0.1582 0.2839; 0.6613 0.6273 0.2832; 0.1862 0.3593 0.2806", "N": "0.2022 0.8875 0.7185; 0.7017 0.6184 0.7043; 0.7959 0.8805 0.2957; 0.2954 0.6115 0.2815"}}, "run_times": ["a search of the faces with the learned potential PET-MAD, 5 runs (58 to 60 atoms): 154 to 316 s each on 16 vCPUs (AMD EPYC, Intel Xeon).", "relaxations with the learned potential PET-MAD, 2 runs (58 to 60 atoms): 22 to 33 s each on 8 vCPUs (Intel Xeon).", "a film's PBEsol single point in Quantum ESPRESSO (60 atoms): 687 s on 16 vCPUs (AMD EPYC).", "a crystal's PBEsol single point in Quantum ESPRESSO (10 atoms): 27 s on 8 vCPUs (Intel Xeon)."]}